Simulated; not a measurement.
{"formula": "MoTe2", "space_group": "P6_3mc", "property": "Bader charges", "method": {"name": "r²SCAN+rVV10, with Bader's analysis of the density", "program": "our DFT code", "known_error": "In our tests on over 100 crystals, our DFT code's and VASP's mean charges of an element differed by 0.01 e in the median, and by about 0.3 e at most, in perchlorates, where our DFT code's match a calculation with all the electrons."}, "notes": ["A Bader charge is not an oxidation state: in a salt it's usually smaller, and in an alloy it also counts how the atoms share the space.", "Our own script averages the atoms' charges, and gives any maximum of the density on a bond between two like atoms of a non-metal or metalloid to those atoms.", "The values leave out spin–orbit coupling.", "The remaining notes are on the crystal's structure and ground state.", "Without spin–orbit coupling, a narrow gap in r²SCAN+rVV10 of a compound of Sb, Te, Hg or Tl can be too wide as well as too narrow."], "structure": {"cell": {"a": 3.547, "c": 28.716}, "sites": [["Mo", "2b", "1/3", "2/3", 0], ["Mo", "2b", "1/3", "2/3", 0.2523], ["Te", "2a", 0, 0, 0.0624], ["Te", "2a", 0, 0, 0.4376], ["Te", "2b", "1/3", "2/3", 0.6899], ["Te", "2b", "1/3", "2/3", 0.8147]], "relaxed_in": "r²SCAN+rVV10", "starting_structure": "a calculated one from the Open Quantum Materials Database"}, "values": {"mean_charges_e": {"Mo": 0.68, "Te": -0.34}, "mean_basin_volumes_Å3": {"Mo": 16.1, "Te": 31.0}}, "ground_state": {"method": "r²SCAN+rVV10", "program": "our DFT code", "energy_above_hull_meV_per_atom": 8, "magnetic_order": "none"}, "notes_on_the_results": {"notes": ["The remaining notes are on the crystal's structure and ground state.", "The crystal lies 8 meV per atom above another structure of this formula, a measured one (COD 9009147) in space group P6_3/mmc."]}, "run_times": {"this_property": ["Our DFT code, r²SCAN+rVV10 single point with Bader charges (12 atoms, 242 k-points): 63 s on 4 vCPUs (AMD EPYC)."]}}